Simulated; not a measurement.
{"formula": "Tl2CaThSe4", "space_group": "P2/m", "property": "spin–orbit splittings at the band edges", "method": {"name": "r²SCAN with spin–orbit coupling", "program": "dft", "known_error": "In our tests on 11 semiconductors with no atom heavier than tellurium, r²SCAN's split-off energies were typically 5% under the measured ones (in Carrier and Wei, arXiv:cond-mat/0403409), while its gaps are usually too narrow, and its spin splittings have had only one test against measurement (Sakano et al., arXiv:1205.3005)."}, "notes": ["The bands, and so the gap, were made self-consistent with spin–orbit coupling, with no atom moved.", "The crystal has an inversion, which with time reversal keeps every level twofold, so no band's spins are split.", "Coordinates of k are in the reciprocal axes of the conventional cell.", "The remaining notes are on the crystal's structure and ground state.", "The gap in r²SCAN+rVV10 is typically 20 to 30% too narrow, by our tests.", "With spin–orbit coupling a gap in r²SCAN+rVV10 is usually too narrow, so it needn't be nearer the real one than the gap without."], "values": {"r²SCAN_gap_without_the_coupling_eV": 1.68, "r²SCAN_gap_with_the_coupling_eV": 1.55, "valence_top_at": "zone-boundary point k = (0, 0, 0.5)", "conduction_bottom_at": "near k = (0.5, 0.33, −0.5)", "valence_spin_splitting_meV": 0, "valence_spin_splitting_coefficient_α_eV_Å": 0, "conduction_spin_splitting_meV": 0, "conduction_spin_splitting_coefficient_α_eV_Å": 0}, "structure": {"cell": {"a": 7.322, "b": 4.299, "c": 8.056, "beta": 107.86}, "sites": [["Tl", "1a", 0, 0, 0], ["Tl", "1e", 0.5, 0.5, 0], ["Ca", "1f", 0, 0.5, 0.5], ["Th", "1g", 0.5, 0, 0.5], ["Se", "2m", 0.2444, 0, 0.7089], ["Se", "2n", 0.2683, 0.5, 0.2885]], "relaxed_in": "r²SCAN+rVV10", "starting_structure": "a calculated one from the Alexandria database"}, "ground_state": {"method": "r²SCAN+rVV10", "program": "dft", "energy_above_hull_meV_per_atom": 18, "magnetic_order": "none"}, "notes_on_the_results": {"notes": ["Without the coupling, neither edge is a threefold level that lies clear of the other bands, so no split-off energy is given."]}, "run_times": {"this_property": ["r²SCAN single point, 2 runs (8 atoms): 9 s (36 k-points) and 20 s (168 k-points) on 4 vCPUs (Intel Xeon).", "r²SCAN single point with band energies, 3 runs (8 atoms, 36 k-points): from 10 s (bands at 15 k-points) to 19 s (bands at 101 k-points) on 4 vCPUs (Intel Xeon), summing to 47 s.", "r²SCAN+SOC single point with band energies (8 atoms, 36 k-points, with a search for the band edges over many further k-points): 11 s on 16 vCPUs (Intel Xeon).", "Together these used 8.0 vCPU-minutes."]}}